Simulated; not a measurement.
{"formula": "Gd4Zn5Ge6", "space_group": "Cmc2_1", "property": "relaxed structure and formation energy", "method": {"name": "r²SCAN", "program": "dft", "known_error": "On alloys and other crystals with few anions or none in our tests, it missed measured formation enthalpies by 0.05 eV per atom and volumes by 1.5% on average. Its competing phases and elements may have used any of our builds. Put on one zero, their energies agreed within 0.13 meV per atom in nine of ten, but about one magnetic run in fifty ended in another state."}, "notes": ["A learned potential took the relaxation's first steps, and DFT finished it. No distortion of lower symmetry was looked for, except any that an order of spins or orbitals brings, so the crystal may be unstable against one.", "The hull is built from a list of measured and predicted phases of these elements, in the same method. Most of those were relaxed by a learned potential and then loosely by DFT, which in a few left the potential's cell as it was.", "A label such as Gd1 counts that element's sites, in the structure's order.", "The formation energy is relative to ferromagnetic hcp Gd, hcp Zn and diamond Ge.", "Our list of phases has no other structure of this formula, so none was compared.", "r²SCAN can choose the wrong magnetic order in a metal."], "caution": "Some of these results are doubtful; see the notes after them.", "structure": {"cell": {"a": 4.24, "b": 18.593, "c": 15.393}, "sites": [["Gd", "4a", 0, 0.018, 0], ["Gd", "4a", 0, 0.0319, 0.2618], ["Gd", "4a", 0, 0.1695, 0.8034], ["Gd", "4a", 0, 0.1763, 0.4456], ["Zn", "4a", 0, 0.1509, 0.1269], ["Zn", "4a", 0, 0.2993, 0.1254], ["Zn", "4a", 0, 0.3457, 0.7717], ["Zn", "4a", 0, 0.3507, 0.4809], ["Zn", "4a", 0, 0.4336, 0.1831], ["Ge", "4a", 0, 0.1138, 0.6187], ["Ge", "4a", 0, 0.2205, 0.9886], ["Ge", "4a", 0, 0.2251, 0.2635], ["Ge", "4a", 0, 0.4326, 0.629], ["Ge", "4a", 0, 0.4317, 0.9031], ["Ge", "4a", 0, 0.44, 0.3538]], "relaxed_in": "r²SCAN", "before_relaxation": {"source": "a measured one from the Crystallography Open Database", "space_group": "Cmc2_1", "cell": {"a": 4.249, "b": 18.663, "c": 15.423}, "sites": [["Gd", "4a", 0, 0.0188, 0], ["Gd", "4a", 0, 0.0324, 0.2626], ["Gd", "4a", 0, 0.1681, 0.8037], ["Gd", "4a", 0, 0.1759, 0.4454], ["Zn", "4a", 0, 0.152, 0.1273], ["Zn", "4a", 0, 0.3002, 0.1251], ["Zn", "4a", 0, 0.3445, 0.7727], ["Zn", "4a", 0, 0.3501, 0.4811], ["Zn", "4a", 0, 0.4346, 0.1834], ["Ge", "4a", 0, 0.1122, 0.6186], ["Ge", "4a", 0, 0.2217, 0.9872], ["Ge", "4a", 0, 0.227, 0.2648], ["Ge", "4a", 0, 0.4321, 0.6297], ["Ge", "4a", 0, 0.4316, 0.9053], ["Ge", "4a", 0, 0.4408, 0.3543]]}}, "values": {"formation_energy_eV_per_atom": -0.619, "energy_above_hull_meV_per_atom": 0, "cohesive_energy_eV_per_atom": 3.73, "band_gap_eV": 0.0, "states_at_fermi_level_per_eV_per_atom": 0.08, "unenhanced_sommerfeld_coefficient_mJ_per_K2_per_mol_of_atoms": 0.19, "density_g_per_cm3": 7.62, "volume_Å3_per_atom": 20.23, "magnetic_order": "ferrimagnetic", "kind_of_order_is_decided_in_this_method": false, "net_moment_μB_per_formula_unit": 0.0, "dimensions_of_bonding": 3, "is_polar": true, "nearest_neighbours_Å": {"Zn–Ge": 2.49, "Ge–Ge": 2.5, "Gd–Ge": 2.91}, "neighbours": {"Gd1": "7 Ge (4 at 3.05, 1 at 3.06 and 2 at 3.19 Å), 3 Zn (1 at 3.15 and 2 at 3.25 Å) and 2 Gd at 3.71 and 3.78 Å [1 more Ge at 3.77 Å]", "Gd2": "8 Ge (6 at 3.02 to 3.11 and 2 at 3.49 to 3.59 Å), 5 Zn (1 at 3.03, 2 at 3.05 and 2 at 3.12 Å) and 3 Gd (1 at 3.78, 1 at 3.80 and 1 at 3.90 Å)", "Gd3": "6 Ge at 2.95 to 3.04 Å, 7 Zn at 3.31 to 3.51 Å and 1 Gd at 3.80 Å", "Gd4": "6 Ge at 2.91 to 2.99 Å, 5 Zn (1 at 3.29, 2 at 3.44 and 2 at 3.51 Å) and 1 Gd at 3.71 Å", "Zn1": "4 Ge (1 at 2.49, 1 at 2.51 and 2 at 2.63 Å), 5 Zn (1 at 2.76, 2 at 3.08 and 2 at 3.09 Å) and 2 Gd at 3.03 and 3.15 Å", "Zn2": "4 Ge (1 at 2.53, 1 at 2.56 and 2 at 2.67 Å), 2 Zn at 2.65 and 2.76 Å and 4 Gd at 3.51 Å", "Zn3 and Zn4": "4 Ge at 2.50 to 2.74 Å, 2 Zn at 3.08 to 3.09 Å and 5 Gd at 3.12 to 3.48 Å", "Zn5": "4 Ge (2 at 2.50, 1 at 2.62 and 1 at 2.63 Å), 1 Zn at 2.65 Å and 4 Gd (2 at 3.05 and 2 at 3.41 Å)", "Ge1": "4 Zn (2 at 2.50 and 2 at 2.67 Å) and 4 Gd (3 at 2.91 to 3.06 and 1 at 3.49 Å)", "Ge2 and Ge3": "4 Zn at 2.49 to 2.56 Å and 3 Gd at 2.93 to 3.00 Å", "Ge4": "5 Zn at 2.62 to 2.74 Å and 4 Gd (2 at 3.02 and 2 at 3.05 Å)", "Ge5": "1 Ge at 2.50 Å, 1 Zn at 2.58 Å (Ge–Ge–Zn 111°) and 6 Gd (2 at 2.99, 2 at 3.05 and 2 at 3.11 Å)", "Ge6": "1 Ge at 2.50 Å, 2 Zn at 2.57 and 2.63 Å and 6 Gd (2 at 3.04, 2 at 3.07 and 2 at 3.19 Å)"}, "lowest_mixture_of_other_formulas": [{"formula": "GdZnGe", "space_group": "P6_3/mmc", "share_of_atoms": 0.7, "formation_energy_eV_per_atom": -0.742, "structure_is_from": "the Materials Project"}, {"formula": "Gd2Zn6Ge3", "space_group": "P-62m", "share_of_atoms": 0.183, "formation_energy_eV_per_atom": -0.437, "structure_is_from": "the Materials Project"}, {"formula": "Ge", "share_of_atoms": 0.117}], "energy_above_that_mixture_meV_per_atom": -19}, "measured": ["Measured at an unlisted temperature: a = 4.249 Å, b = 18.663 Å and c = 15.423 Å (Kranenberg et al., Zeitschrift für anorganische und allgemeine Chemie 627, 539, 2001; COD 1537037). The relaxed volume is 0.8% smaller. In the measured cell, the relaxed fractional coordinates put every atom within 0.04 Å of its measured place.", "Measured: volume 20.38 Å³/atom (diffraction)."], "notes_on_the_results": {"notes": ["The states at the Fermi level are averaged over about 0.1 eV. Its bands overlap so little that this average may be what gives it most of them, so they and the Sommerfeld coefficient are only rough.", "The relaxed crystal is itself among the listed phases, and the Materials Project or the COD lists a sample in its space group.", "The magnetic order is undecided, since the lowest states are too close to rank with confidence. Its opposed Gd moments are equal, as in an antiferromagnet, and it counts as ferrimagnetic only because no symmetry relates their sites.", "It has no gap, as the valence and conduction bands overlap, by at least 0.14 eV."]}, "run_times": {"relaxation_and_ground_state": ["The learned potential PET-OMat, first guess at the structure, which DFT may not use (30 atoms): 9 s on 4 vCPUs (Intel Xeon).", "r²SCAN single point (30 atoms, 20 k-points, spin-polarised): 77 s on 4 vCPUs (Intel Xeon).", "r²SCAN single point, 67 runs (spin-polarised): from 44 s (30 atoms, 96 k-points, light settings) to 4.0 min (60 atoms, 80 k-points) on 16 vCPUs, summing to 80 min.", "r²SCAN relaxation (30 atoms, 80 k-points, spin-polarised, 5 steps): 2.5 min on 16 vCPUs (AMD EPYC).", "r²SCAN single point with band energies, 3 runs (30 atoms, 160 k-points, spin-polarised): from 2.0 min (bands at 18 k-points) to 3.4 min (bands at 98 k-points) on 16 vCPUs (AMD EPYC), summing to 8.2 min.", "Together these used 24 vCPU-hours."]}}